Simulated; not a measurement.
{"formula": "Zr2PdAu3Al2", "space_group": "P3m1", "property": "plasma frequency and Fermi velocity", "method": {"name": "r²SCAN", "program": "The DFT code and BoltzTraP2 26.3.1", "known_error": "In our tests on 28 metals, its plasma frequencies missed the measured ones by 13% in the median and were mostly too high, most of all in the magnets Fe and FeSn, at 1.7 and 2.6 times the measured."}, "notes": ["BoltzTraP2 interpolated the bands from 192 irreducible k-points. The sums over the Fermi surface are at 300 K, without spin–orbit coupling. The plasma frequency is Drude's, unscreened. All electrons are taken to have one mean free path λ, which isn't calculated. Correlations that make electrons heavier are left out."], "structure": {"cell": {"a": 4.405, "c": 8.62}, "sites": [["Zr", "1a", 0, 0, 0], ["Zr", "1b", "1/3", "2/3", 0.4962], ["Pd", "1a", 0, 0, 0.3269], ["Au", "1a", 0, 0, 0.6533], ["Au", "1b", "1/3", "2/3", 0.1674], ["Au", "1b", "1/3", "2/3", 0.8403], ["Al", "1c", "2/3", "1/3", 0.2647], ["Al", "1c", "2/3", "1/3", 0.7461]], "relaxed_in": "r²SCAN", "starting_structure": "a calculated one from the Open Quantum Materials Database"}, "values": {"plasma_frequency_eV": 3.16, "rms_fermi_velocity_1e5_m_per_s": 3.79, "resistivity_times_mean_free_path_1e-16_ohm_m2": 20.4, "lowest_plasma_frequency_eV": 2.02, "highest_plasma_frequency_eV": 3.59, "resistivity_times_mean_free_path_along_best_axis_1e-16_ohm_m2": 16.7, "resistivity_times_mean_free_path_along_worst_axis_1e-16_ohm_m2": 36.8}, "ground_state": {"method": "r²SCAN", "program": "dft", "energy_above_hull_meV_per_atom": 49, "magnetic_order": "none"}, "notes_on_the_results": {"notes": ["The plasma frequency is 3.59 eV in the ab plane and 2.02 along c, with a root mean square of 3.16. On their own k-mesh, these sums have 0.48 states per eV and atom at the Fermi level.", "The resistivity times λ is 16.7 × 10⁻¹⁶ Ω m² in the ab plane and 36.8 along c, with a harmonic mean of 20.4."]}, "run_times": {"this_property": ["r²SCAN single point with band energies (8 atoms, 375 k-points, bands at 69 k-points): 23 s on 4 vCPUs (AMD EPYC).", "r²SCAN single point with band energies, 2 runs (8 atoms, 375 k-points): 10 s (bands at 192 k-points) and 16 s (bands at 320 k-points) on 16 vCPUs (AMD EPYC).", "BoltzTraP2, band interpolation and Boltzmann transport, 2 runs (8 atoms, 6 bands): 4 s (69 irreducible k-points) and 5 s (192 irreducible k-points) on 4 vCPUs (AMD EPYC).", "Together these used 9.1 vCPU-minutes."]}}